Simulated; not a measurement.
{"formula": "Ba2Mg5In5", "space_group": "Pmmm", "property": "Bader charges", "method": {"name": "r²SCAN, with Bader's analysis of the density", "program": "our DFT code", "known_error": "In our tests on over 100 crystals, our DFT code's and VASP's mean charges of an element differed by 0.01 e in the median, and by about 0.3 e at most, in perchlorates, where our DFT code's match a calculation with all the electrons."}, "notes": ["Sites are numbered by element in the order of the structure's list, and are given only where an element's atoms differ by 0.05 e or more.", "A Bader charge is not an oxidation state: in a salt it's usually smaller, and in an alloy it also counts how the atoms share the space.", "Our own script averages the atoms' charges, and gives any maximum of the density on a bond between two like atoms of a non-metal or metalloid to those atoms.", "Electrons between the atoms, as in an electride, count as an atom's unless the density has a maximum there."], "structure": {"cell": {"a": 4.781, "b": 6.379, "c": 11.262}, "sites": [["Ba", "1a", 0, 0, 0], ["Ba", "1g", 0, 0.5, 0.5], ["Mg", "1d", 0.5, 0, 0.5], ["Mg", "4v", 0.5, 0.2483, 0.2488], ["In", "1f", 0.5, 0.5, 0], ["In", "2q", 0, 0, 0.331], ["In", "2r", 0, 0.5, 0.1764]], "relaxed_in": "r²SCAN", "starting_structure": "a calculated one from the Alexandria database"}, "values": {"mean_charges_e": {"Ba": 1.16, "Mg": 1.12, "In": -1.59}, "charges_of_unlike_sites_e": {"Mg1": 1.04, "Mg2": 1.14, "In1": -0.96, "In2": -2.17, "In3": -1.31}, "mean_basin_volumes_Å3": {"Ba": 31.4, "Mg": 13.2, "In": 42.9}}, "ground_state": {"method": "r²SCAN", "program": "our DFT code", "energy_above_hull_meV_per_atom": 91, "magnetic_order": "none"}, "run_times": {"this_property": ["Our DFT code, r²SCAN single point with Bader charges (12 atoms, 288 k-points): 16 s on 16 vCPUs (AMD EPYC)."]}}